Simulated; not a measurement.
{"material": "amorphous ZrO₂ on monolayer MoS₂", "family": "amorphous insulators on monolayer channels", "design": {"channel": "MoS2", "host": "Zr", "guest": null, "share": 0.4, "nitrogen": 0}, "what": "one periodic stack of amorphous ZrO₂ and monolayer MoS₂, with two interfaces", "formula": "Mo12Zr37H8O78S24", "method": "A stack is periodic, with one perfect trigonal prismatic sheet of 12 formula units between the two faces of a film of the insulator. The film was melted and quenched alone by the learned potential PET-MAD, with every mass set to 25 u, and four hydrogens on each face, which extra anions balance (two H₂O in an oxide). Restraints kept it within 21 Å, the anions apart, and each hydrogen on an anion near its face. That potential, with D3's dispersion, laid the sheet on the film and set the stack's height. Then r²SCAN+rVV10 relaxed its atoms for up to about eight steps at Γ, and r²SCAN at one other k-point lined up the sheet and the film's middle by the potentials at their atoms. The insulator's edges are medians over 6 cells of the glass alone, which PET-MAD quenched and r²SCAN relaxed. They are from PBE0 with 1/ε∞ of exact exchange, in one snapshot of PET-MAD's zero-point and 300 K vibrations. The sheet is cut from the 2H crystal, as r²SCAN+rVV10 relaxes that. Its edges are the free sheet's in HSE06, each moved as spin–orbit coupling moves r²SCAN's. The code is our DFT code, but for the crystal, the spin–orbit shifts and the glass's ε∞, which are VASP's.", "check_against_measurements": {"summary": "This method failed its check, against 20 barriers for holes by photoemission on MoS₂ and WS₂ of one or more layers. A change of insulator was 1.31 eV off (root mean square), where 0.5 was allowed and predicting no change gives 1.28. The values were 1.0 eV off, and the worst, one each of TiO₂ and ZnO, 2.5 eV. Three changes of channel on silica were 0.95 eV off, against 0.57. Six conduction edges by internal photoemission were from 0.4 eV too low to 1.4 eV too high. These figures are from before hydrogen was tethered to the anions in the melt. The channel's gap, which the barrier for electrons subtracts, is unchecked, as are the density, the permittivity and the bonds.", "properties": {}}, "caveats": ["The barriers rest on the dipoles of the film's faces, which the potential and the assumed amount of hydrogen set, and the standard errors leave that out. The potential feels no long-range field, and nothing keeps a film unpolarised. So a stack's barriers are for the film's middle, between faces whose own can differ by 2 eV. An insulator that is grown on a sheet may meet it quite differently, and its screening of the sheet's gap isn't included.", "A stack has a gap if r²SCAN gives it over 0.3 eV at its one k-point. The others are averaged in, and the mean is unsound if they are the majority.", "By our own rule, a cell is partly crystallised if its cations' strongest Bragg peak is over half a perfect crystal's. Glassy ones have 0.15 to 0.4 of it, and some lie between.", "The hybrid's gaps of these glasses can miss those of real films by about 2 eV either way. Silica's is 9.9 eV against a measured 8.9 (Afanas'ev and Stesmans, 2000).", "The quick quench leaves defects in some films, such as molecules of water, or silicon with under four anions."], "against_photoemission": "In this design's mean, the barrier for holes is 1.17 eV below one group's measured value. In this design's estimate for four sheets, against channels of more than one layer, the barrier for holes is 0.57 eV above one group's measured value. Those two groups' measurements conflict by about 1.7 eV, once the calculated change with thickness is allowed for.", "this_stack": {"electron_barrier_ev": 2.046, "hole_barrier_ev": 1.314, "r2scan_gap_at_one_k_point_ev": 2.144}, "mean_of_all_stacks": {"electron_barrier_ev": 1.768, "hole_barrier_ev": 1.591, "percent_with_a_gap": 100.0}, "partly_crystallised": false, "strongest_bragg_peak_of_the_cations": 0.341, "closest_pair_across_without_hydrogen": {"atoms": "S–O", "angstrom": 3.18}, "hydrogens_on_no_anion": 0, "quench_ps": 14.7, "structure_from_learned_potential": {"lattice_angstrom": [[11.0, 0.0, 0.0], [-5.5, 9.526, 0.0], [0.0, 0.0, 26.532]], "sites_fractional": [["Mo", 0.1822, 0.6758, 0.06], ["S", 0.8474, 0.3417, 0.0018], ["S", 0.8485, 0.3444, 0.1188], ["Mo", 0.3459, 0.0081, 0.061], ["S", 0.0147, 0.6768, 0.0015], ["S", 0.0157, 0.6774, 0.1168], ["Mo", 0.1802, 0.1759, 0.0609], ["S", 0.8464, 0.8429, 0.002], ["S", 0.8477, 0.8427, 0.1191], ["Mo", 0.347, 0.5094, 0.061], ["S", 0.0139, 0.1756, 0.0023], ["S", 0.0138, 0.1765, 0.1194], ["Mo", 0.5142, 0.8425, 0.0611], ["S", 0.1813, 0.5085, 0.0018], ["S", 0.1802, 0.5096, 0.1191], ["Mo", 0.5135, 0.3435, 0.0611], ["S", 0.181, 0.0103, 0.0019], ["S", 0.1795, 0.0092, 0.1193], ["Mo", 0.6804, 0.6763, 0.0608], ["S", 0.3471, 0.3429, 0.0025], ["S", 0.3465, 0.3429, 0.1197], ["Mo", 0.8472, 0.0091, 0.0609], ["S", 0.5136, 0.6761, 0.0024], ["S", 0.5137, 0.676, 0.1197], ["Mo", 0.6818, 0.1757, 0.0611], ["S", 0.3486, 0.8434, 0.0021], ["S", 0.3467, 0.8419, 0.1193], ["Mo", 0.8469, 0.509, 0.0599], ["S", 0.5143, 0.1761, 0.0034], ["S", 0.5139, 0.1761, 0.1195], ["Mo", 0.014, 0.8442, 0.06], ["S", 0.6792, 0.5093, 0.0021], ["S", 0.6816, 0.5103, 0.1192], ["Mo", 0.0144, 0.3427, 0.0606], ["S", 0.6806, 0.0089, 0.0026], ["S", 0.6808, 0.0095, 0.1198], ["O", 0.5904, 0.4155, 0.7985], ["O", 0.166, 0.6993, 0.7037], ["Zr", 0.9969, 0.2192, 0.4298], ["O", 0.4531, 0.7423, 0.2821], ["O", 0.2671, 0.9103, 0.32], ["Zr", 0.0054, 0.745, 0.6891], ["O", 0.2599, 0.1694, 0.7907], ["Zr", 0.6229, 0.8136, 0.7258], ["O", 0.6095, 0.2276, 0.3295], ["O", 0.8215, 0.531, 0.4136], ["Zr", 0.0193, 0.9859, 0.6212], ["O", 0.6132, 0.2738, 0.6384], ["Zr", 0.0864, 0.9204, 0.3608], ["O", 0.5429, 0.5161, 0.3911], ["O", 0.0783, 0.9539, 0.6995], ["O", 0.4444, 0.1726, 0.8859], ["O", 0.048, 0.1524, 0.6612], ["O", 0.2493, 0.9886, 0.4181], ["Zr", 0.4098, 0.0979, 0.3559], ["O", 0.9803, 0.1703, 0.2766], ["Zr", 0.6626, 0.4214, 0.3669], ["O", 0.9759, 0.8091, 0.531], ["O", 0.6597, 0.4894, 0.4969], ["O", 0.8187, 0.5447, 0.7048], ["O", 0.3455, 0.3535, 0.6982], ["Zr", 0.8441, 0.6638, 0.4756], ["O", 0.49, 0.2643, 0.4073], ["O", 0.5972, 0.6115, 0.7014], ["Zr", 0.9496, 0.3961, 0.5184], ["Zr", 0.6079, 0.3862, 0.5605], ["Zr", 0.306, 0.7498, 0.334], ["O", 0.0904, 0.5139, 0.5676], ["Zr", 0.8835, 0.65, 0.2887], ["O", 0.007, 0.7078, 0.3488], ["O", 0.2424, 0.421, 0.6084], ["Zr", 0.1213, 0.9857, 0.4849], ["O", 0.7901, 0.9961, 0.7328], ["O", 0.2772, 0.2024, 0.4837], ["Zr", 0.2344, 0.3112, 0.5461], ["Zr", 0.4741, 0.8239, 0.6271], ["Zr", 0.3461, 0.0931, 0.6019], ["O", 0.4611, 0.9521, 0.3855], ["O", 0.6451, 0.5456, 0.6072], ["Zr", 0.6618, 0.136, 0.578], ["Zr", 0.8204, 0.4053, 0.6574], ["Zr", 0.4417, 0.4902, 0.6468], ["O", 0.1656, 0.1027, 0.5659], ["O", 0.4438, 0.7025, 0.3763], ["O", 0.9624, 0.8622, 0.2907], ["O", 0.9988, 0.397, 0.6759], ["O", 0.7889, 0.0592, 0.4268], ["Zr", 0.4471, 0.2211, 0.8157], ["O", 0.6749, 0.5526, 0.3064], ["Zr", 0.8207, 0.2504, 0.3042], ["Zr", 0.7729, 0.9798, 0.5032], ["O", 0.2763, 0.7413, 0.6024], ["Zr", 0.1536, 0.2578, 0.3246], ["O", 0.1447, 0.5707, 0.3212], ["O", 0.9291, 0.5941, 0.2253], ["O", 0.9197, 0.7399, 0.7641], ["O", 0.7893, 0.1577, 0.6327], ["O", 0.3524, 0.1213, 0.6764], ["Zr", 0.4715, 0.6863, 0.509], ["Zr", 0.7208, 0.7555, 0.592], ["O", 0.7008, 0.7565, 0.5071], ["O", 0.2475, 0.9052, 0.5133], ["O", 0.4758, 0.0111, 0.6222], ["O", 0.9806, 0.8376, 0.431], ["Zr", 0.201, 0.1643, 0.7204], ["O", 0.9874, 0.3101, 0.3559], ["O", 0.3875, 0.4763, 0.4965], ["O", 0.8494, 0.4499, 0.3253], ["Zr", 0.6981, 0.5869, 0.7593], ["O", 0.3382, 0.4324, 0.3079], ["O", 0.507, 0.1722, 0.5452], ["O", 0.1581, 0.8993, 0.6132], ["Zr", 0.0114, 0.5274, 0.3807], ["O", 0.3001, 0.6988, 0.5014], ["O", 0.4838, 0.1057, 0.7697], ["O", 0.9592, 0.3859, 0.4405], ["Zr", 0.6272, 0.911, 0.3856], ["Zr", 0.1089, 0.7244, 0.561], ["O", 0.6613, 0.7333, 0.787], ["O", 0.7165, 0.0436, 0.3228], ["O", 0.7995, 0.174, 0.5185], ["O", 0.0657, 0.2368, 0.752], ["O", 0.5512, 0.8648, 0.462], ["O", 0.9936, 0.6124, 0.6285], ["O", 0.7475, 0.2479, 0.7164], ["O", 0.8788, 0.7826, 0.6385], ["Zr", 0.8491, 0.9656, 0.2962], ["Zr", 0.3844, 0.3599, 0.4354], ["Zr", 0.8969, 0.1804, 0.6992], ["O", 0.7909, 0.372, 0.5702], ["Zr", 0.3365, 0.8542, 0.4539], ["Zr", 0.5387, 0.1121, 0.6993], ["O", 0.8149, 0.2878, 0.2335], ["O", 0.2026, 0.7064, 0.4067], ["O", 0.2037, 0.3153, 0.4017], ["Zr", 0.1703, 0.5507, 0.6416], ["O", 0.6622, 0.8359, 0.6484], ["O", 0.3744, 0.6334, 0.6709], ["O", 0.978, 0.0545, 0.4779], ["O", 0.254, 0.1391, 0.3321], ["O", 0.5987, 0.9237, 0.5578], ["O", 0.864, 0.9639, 0.5724], ["O", 0.0018, 0.0564, 0.363], ["O", 0.7078, 0.8087, 0.3469], ["O", 0.4057, 0.3178, 0.5898], ["O", 0.9714, 0.5924, 0.5016], ["O", 0.5026, 0.9052, 0.704], ["O", 0.7248, 0.8576, 0.2378], ["O", 0.4935, 0.6603, 0.5821], ["Zr", 0.5151, 0.6085, 0.3269], ["O", 0.0839, 0.3132, 0.5034], ["H", 0.9794, 0.6319, 0.1941], ["H", 0.5166, 0.7946, 0.2549], ["H", 0.742, 0.8547, 0.2024], ["H", 0.8509, 0.3812, 0.2198], ["H", 0.4634, 0.1652, 0.9206], ["H", 0.0728, 0.256, 0.7873], ["H", 0.2534, 0.7585, 0.7208], ["H", 0.9451, 0.8304, 0.7778]]}, "structure_after_r2scan": {"lattice_angstrom": [[11.0, 0.0, 0.0], [-5.5, 9.526, 0.0], [0.0, 0.0, 26.532]], "sites_fractional": [["Mo", 0.2554, 0.7129, 0.0615], ["S", 0.9212, 0.3794, 0.0027], ["S", 0.9217, 0.3802, 0.1203], ["Mo", 0.4209, 0.0459, 0.0618], ["S", 0.0883, 0.7134, 0.0028], ["S", 0.0888, 0.7129, 0.1199], ["Mo", 0.2545, 0.2128, 0.0618], ["S", 0.9216, 0.8801, 0.0029], ["S", 0.9208, 0.8792, 0.1208], ["Mo", 0.4211, 0.5459, 0.0616], ["S", 0.0877, 0.2126, 0.0029], ["S", 0.088, 0.2133, 0.1207], ["Mo", 0.5883, 0.8801, 0.0618], ["S", 0.2547, 0.5461, 0.0027], ["S", 0.2548, 0.5462, 0.1205], ["Mo", 0.5875, 0.3795, 0.0613], ["S", 0.2542, 0.0461, 0.0029], ["S", 0.2546, 0.0464, 0.1208], ["Mo", 0.7546, 0.7128, 0.0614], ["S", 0.4206, 0.3791, 0.0026], ["S", 0.4214, 0.3795, 0.1205], ["Mo", 0.9212, 0.0464, 0.0619], ["S", 0.5879, 0.7132, 0.0028], ["S", 0.5879, 0.7126, 0.1203], ["Mo", 0.7548, 0.213, 0.0618], ["S", 0.4218, 0.8799, 0.0028], ["S", 0.4215, 0.8796, 0.1207], ["Mo", 0.9209, 0.546, 0.0614], ["S", 0.5879, 0.2124, 0.003], ["S", 0.5878, 0.2132, 0.1205], ["Mo", 0.088, 0.8801, 0.0618], ["S", 0.7544, 0.5462, 0.0024], ["S", 0.7535, 0.5456, 0.12], ["Mo", 0.0881, 0.3798, 0.0616], ["S", 0.755, 0.0465, 0.003], ["S", 0.7548, 0.0468, 0.1209], ["O", 0.564, 0.4038, 0.7994], ["O", 0.1432, 0.6873, 0.7031], ["Zr", 0.9739, 0.2089, 0.4297], ["O", 0.4287, 0.7309, 0.2816], ["O", 0.2425, 0.8987, 0.3204], ["Zr", 0.982, 0.7331, 0.6887], ["O", 0.2352, 0.1567, 0.7907], ["Zr", 0.6016, 0.8018, 0.7257], ["O", 0.5882, 0.2171, 0.3299], ["O", 0.8001, 0.5204, 0.4133], ["Zr", 0.9976, 0.9738, 0.6203], ["O", 0.5906, 0.2618, 0.638], ["Zr", 0.0633, 0.9086, 0.3606], ["O", 0.5211, 0.5061, 0.3906], ["O", 0.0547, 0.9414, 0.699], ["O", 0.4228, 0.1607, 0.8874], ["O", 0.0279, 0.1418, 0.6601], ["O", 0.2273, 0.9793, 0.4179], ["Zr", 0.3866, 0.0881, 0.356], ["O", 0.9573, 0.1612, 0.276], ["Zr", 0.6409, 0.4115, 0.3665], ["O", 0.9528, 0.7989, 0.5309], ["O", 0.638, 0.4799, 0.4969], ["O", 0.796, 0.532, 0.7047], ["O", 0.3268, 0.3413, 0.698], ["Zr", 0.823, 0.6545, 0.4756], ["O", 0.4676, 0.2551, 0.4069], ["O", 0.5756, 0.6001, 0.7017], ["Zr", 0.9276, 0.386, 0.5181], ["Zr", 0.586, 0.3761, 0.5605], ["Zr", 0.284, 0.7396, 0.3336], ["O", 0.0676, 0.5023, 0.5677], ["Zr", 0.8631, 0.6381, 0.2875], ["O", 0.9833, 0.6968, 0.3482], ["O", 0.221, 0.4105, 0.6082], ["Zr", 0.0998, 0.9768, 0.485], ["O", 0.7708, 0.9834, 0.731], ["O", 0.2549, 0.193, 0.4831], ["Zr", 0.212, 0.3011, 0.546], ["Zr", 0.4523, 0.8127, 0.6269], ["Zr", 0.3242, 0.0813, 0.6006], ["O", 0.4365, 0.9405, 0.3847], ["O", 0.6233, 0.5344, 0.6074], ["Zr", 0.6407, 0.1256, 0.5776], ["Zr", 0.7988, 0.3936, 0.6569], ["Zr", 0.4198, 0.4791, 0.6467], ["O", 0.1438, 0.0911, 0.565], ["O", 0.4204, 0.6912, 0.3761], ["O", 0.937, 0.849, 0.2906], ["O", 0.9774, 0.3866, 0.6764], ["O", 0.7671, 0.0457, 0.4265], ["Zr", 0.4225, 0.2092, 0.8161], ["O", 0.6544, 0.5441, 0.3059], ["Zr", 0.7975, 0.2401, 0.3033], ["Zr", 0.7513, 0.9691, 0.5029], ["O", 0.2548, 0.7304, 0.6023], ["Zr", 0.1315, 0.2485, 0.3242], ["O", 0.122, 0.5617, 0.3207], ["O", 0.9184, 0.5914, 0.2231], ["O", 0.8983, 0.7285, 0.7637], ["O", 0.7712, 0.1504, 0.6315], ["O", 0.3281, 0.1083, 0.675], ["Zr", 0.4489, 0.677, 0.5089], ["Zr", 0.6988, 0.7447, 0.5912], ["O", 0.6776, 0.7462, 0.5063], ["O", 0.2254, 0.8956, 0.5134], ["O", 0.4547, 0.0003, 0.6218], ["O", 0.9592, 0.8275, 0.4307], ["Zr", 0.179, 0.1518, 0.7197], ["O", 0.9632, 0.2995, 0.3555], ["O", 0.3642, 0.4667, 0.4961], ["O", 0.8273, 0.4401, 0.3245], ["Zr", 0.6762, 0.5746, 0.7595], ["O", 0.3162, 0.4225, 0.3075], ["O", 0.4864, 0.1617, 0.5448], ["O", 0.1349, 0.8869, 0.6126], ["Zr", 0.9895, 0.5175, 0.3808], ["O", 0.277, 0.6887, 0.5013], ["O", 0.4612, 0.0976, 0.7693], ["O", 0.9378, 0.376, 0.4403], ["Zr", 0.6036, 0.9012, 0.3855], ["Zr", 0.0869, 0.7132, 0.5609], ["O", 0.6436, 0.7236, 0.7868], ["O", 0.6944, 0.0337, 0.3226], ["O", 0.7776, 0.1633, 0.5178], ["O", 0.0436, 0.2241, 0.7517], ["O", 0.5263, 0.8553, 0.4615], ["O", 0.9706, 0.6002, 0.628], ["O", 0.7238, 0.2332, 0.7155], ["O", 0.8567, 0.7705, 0.6375], ["Zr", 0.8276, 0.9561, 0.2967], ["Zr", 0.3618, 0.3504, 0.435], ["Zr", 0.876, 0.1697, 0.6986], ["O", 0.7682, 0.3613, 0.5701], ["Zr", 0.3132, 0.844, 0.4537], ["Zr", 0.515, 0.1001, 0.6987], ["O", 0.7867, 0.2803, 0.2327], ["O", 0.1779, 0.6949, 0.4068], ["O", 0.1796, 0.3035, 0.4012], ["Zr", 0.1482, 0.5396, 0.6414], ["O", 0.6391, 0.8224, 0.6483], ["O", 0.3525, 0.6224, 0.6708], ["O", 0.9573, 0.0456, 0.4781], ["O", 0.2315, 0.1291, 0.3317], ["O", 0.5774, 0.9113, 0.5576], ["O", 0.8421, 0.9524, 0.572], ["O", 0.9786, 0.0455, 0.3618], ["O", 0.6843, 0.7993, 0.3469], ["O", 0.3834, 0.3065, 0.5893], ["O", 0.9499, 0.5823, 0.5014], ["O", 0.4816, 0.8946, 0.7039], ["O", 0.7008, 0.8472, 0.2385], ["O", 0.4712, 0.6486, 0.5817], ["Zr", 0.4936, 0.5981, 0.3266], ["O", 0.0616, 0.3031, 0.5033], ["H", 0.9988, 0.6331, 0.201], ["H", 0.498, 0.788, 0.2564], ["H", 0.7133, 0.8296, 0.204], ["H", 0.8299, 0.3732, 0.218], ["H", 0.4788, 0.1633, 0.9155], ["H", 0.0474, 0.2319, 0.7877], ["H", 0.2314, 0.7445, 0.7201], ["H", 0.9237, 0.8188, 0.7779]]}, "definitions": "The barrier for holes is the channel's valence edge less the insulator's, and that for electrons is the insulator's conduction edge less the channel's. By our own rule, the glass's valence edge passes over one filled level for every 20 anions, which in oxides usually puts it 0.2 to 0.7 eV under the highest, and with nitrogen can put it further. Its conduction edge passes over up to as many empty levels that are spread over fewer than ten atoms.", "run_times": ["r²SCAN and HSE06 on the channel in our DFT code, 2 runs (3 to 12 atoms): 8 to 30 s each on 16 vCPUs (AMD EPYC, Intel Xeon).", "melt, quench and vibrations of the glass with PET-MAD, 6 runs (99 atoms): 888 to 1,535 s each on 4 vCPUs (AMD EPYC, Intel Xeon).", "r²SCAN relaxation of the glass in our DFT code, 6 runs (99 atoms): 70 to 394 s each on 16 vCPUs (AMD EPYC, Intel Xeon).", "levels of the glass in our DFT code, once with HSE06 and twice with dielectric-dependent PBE0, 6 runs (99 atoms): 195 to 486 s each on 16 vCPUs (AMD EPYC, Intel Xeon).", "melt and quench of the film with PET-MAD, 16 runs (123 atoms): 1,994 to 2,267 s each on 4 vCPUs (AMD EPYC).", "relaxation of the sheet on the film with PET-MAD and D3, 16 runs (159 atoms): 341 to 618 s each on 4 vCPUs (AMD EPYC).", "r²SCAN+rVV10 relaxation of the stack in our DFT code, 16 runs (159 atoms): 67 to 252 s each on 16 vCPUs (AMD EPYC, Intel Xeon)."]}